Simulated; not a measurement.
{"formula": "TiIrPtAl", "space_group": "I-4m2", "property": "surface energy and work function", "of": {"face": "(1 0 1)", "terminations": ["half a plane of Pt, with Ti at 0.88 Å beneath it as cut", "half a plane of Pt, with Al at 0.88 Å beneath it as cut"]}, "method": {"name": "r²SCAN on a slab", "program": "dft", "known_error": "In our r²SCAN tests, work functions were 0.2 eV too low on average and up to 0.7 (37 faces of 16 crystals), and five elements' mean surface energies within 21% of measurement; compounds' are untested."}, "notes": ["The surface stress is rough: in our test on one face of a metal, it went from 0.8 to 1.9 N/m with the mesh and the thickness.", "The cut leaves half of one plane on each side, and a face that ends in a whole plane can have very different values.", "The cut breaks 12.1 Ir–Pt (2.83 Å), 12.1 Pt–Al (2.70 Å), 12.1 Ti–Al (2.83 Å), 12.1 Ti–Pt (2.70 Å), 6.0 Ir–Al (2.70 Å) and 6.0 Ti–Ir (2.70 Å) bonds per nm², for the two new faces together.", "The slab's two sides differ, so its energy and stress are their means, and any pair of numbers is in the order of the terminations.", "The slab is bare and stoichiometric. A learned potential (PET-OMat) chose its cut and starting positions, from which r²SCAN relaxed it, with its middle held. A reconstruction may have been missed, and no other thickness was tried.", "The values leave out spin–orbit coupling."], "structure": {"cell": {"a": 4.007, "c": 7.249}, "sites": [["Ti", "2a", 0, 0, 0], ["Ir", "2c", 0, 0.5, 0.25], ["Pt", "2d", 0, 0.5, 0.75], ["Al", "2b", 0, 0, 0.5]], "relaxed_in": "r²SCAN", "starting_structure": "a calculated one from the Alexandria database", "slab": {"atoms": 32, "thickness_A": 14.0, "surface_cell": {"a": 4.6, "b": 7.3, "gamma": 98.8}}}, "values": {"mean_surface_energy_J_per_m2": 2.32, "work_function_eV": [4.18, 4.6], "mean_tensile_surface_stress_averaged_over_directions_N_per_m": 2.8, "outer_atoms_move_out_from_slab_middle_A": [{"Pt": -0.33}, {"Pt": -0.28}]}, "ground_state": {"method": "r²SCAN", "program": "dft", "energy_above_hull_meV_per_atom": 8, "magnetic_order": "none"}, "notes_on_the_results": {"notes": ["Another cut of this face gives 2.36 J/m², as the mean of its two sides."]}, "run_times": {"this_property": ["The learned potential PET-OMat, first guess at the structure, which DFT may not use (4 atoms): 6 s on 4 vCPUs (AMD EPYC).", "The learned potential PET-OMat, screening and relaxations of candidate slabs, 3 runs (at most 112 atoms): from 28 s (1 face) to 99 s (13 faces) on 16 vCPUs (AMD EPYC), summing to 2.6 min.", "r²SCAN relaxation in a fixed cell, 6 runs (cell with vacuum): from 27 s (16 atoms, 81 k-points, 5 steps) to 2.5 min (32 atoms, 40 k-points, 6 steps) on 16 vCPUs, summing to 6.6 min.", "r²SCAN single point, 8 runs: from 14 s (8 atoms, 1,800 k-points) to 1.9 min (28 atoms, 120 k-points, cell with vacuum) on 16 vCPUs, summing to 5.5 min.", "r²SCAN single point, 3 runs (4 atoms): from 79 s (3,528 k-points) to 83 s (3,724 k-points) on 4 vCPUs (Intel Xeon), summing to 4.0 min.", "Together these used 4.2 vCPU-hours.", "These runs were for 6 cuts of its faces together."]}}